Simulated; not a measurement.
{"material": "amorphous SiO₂/largely crystalline HfO₂ with an oxide layer of 75% Gd and 25% Be", "family": "dipole layers between amorphous silica and largely crystalline hafnia", "design": {"dopant": "Be", "codopant": "Gd", "share": 75}, "added_cations_1e14_per_cm2": {"Be": 1.81, "Gd": 5.44}, "method": "Learned potentials made this structure. NEP89 quenched the two films, and PET-MAD relaxed them, and then, with every mass set to 25 u, melted the middle of the stack at 5000 K, held it at 3200 K for 4.5 ps, cooled it to 1400 K in 9 ps and then to 100 K, and relaxed it. r²SCAN in VASP at 420 eV (PAW, Γ point, dipole correction) then relaxed it for up to 12 steps, towards 0.12 eV/Å. Atoms tagged 0 stayed where the potentials put them, and those tagged 2 moved as one body. A threshold shift is the vacuum step of a blank, which is the same stack with a layer of HfO₂, less this stack's. The learned potential is poor for open 4f shells, so it melted Y in place of Gd, and only the DFT relaxation tells the two apart. There Gd is trivalent, with its 4f electrons held in the core, so their levels are left out of the gap. Our DFT code has no PAW file of Eu, Gd or Yb with 4f in the core, so VASP calculated these cells. The undoped ones are our DFT code's.", "check_against_measurements": "This method missed its check: for six elements, differences between mean shifts were 0.32 V off, where 0.25 was allowed and predicting no change gives 0.44. That supports a large change's direction, and not its size. The other quantities are unchecked. No measured shift was compared for Be. Measured with Gd alone, in other stacks: about −0.35 V from a cap of unknown dose, though +0.11 V without the gate's silicon overlayer (Caraveo-Frescas et al., Applied Physics Letters, 2012).", "limits": "There is no silicon channel, gate metal or fixed charge, and the layer was put at the interface by hand. The potentials have no explicit long-range electrostatics. PET-MAD's energies favour large dipoles more than r²SCAN's do, so it probably exaggerates differences between layers. The slab's free faces can set its gap. The melt's height is fixed by an assumed volume for each oxide, which the added thickness mostly repeats.", "note": "This is one small glass. Its step scatters from glass to glass by 0.6 to 1.2 V, depending on the layer, so only the mean of many is a prediction. A state's shares are of its weight inside VASP's PAW spheres, and another division would give other shares.", "zero_of_the_shifts": "The blank only adds HfO₂ to HfO₂, which should shift nothing, yet its vacuum step lies 0.26 ± 0.05 V from that of the stack with no layer, for an unknown cause. So the zero of these shifts is unsure by about that much, and those from the blank were mostly more negative than the measured ones.", "threshold_shift_of_all_cells_V": {"mean": -0.339, "standard_error": 0.062, "cells": 125, "mean_from_the_stack_with_no_layer": -0.072}, "r2SCAN": {"vacuum_step_hafnia_less_silica_eV": 0.189, "slab_gap_eV": 3.658, "highest_filled_state_shares": {"Si": 0.0, "O": 0.95, "Hf": 0.02, "Gd": 0.03, "Be": 0.0}, "lowest_empty_state_shares": {"Si": 0.24, "O": 0.46, "Hf": 0.02, "Gd": 0.27, "Be": 0.01}, "threshold_shift_V": -1.562, "largest_force_left_eV_per_angstrom": 0.844, "dopants": {"Be": {"effective_coordination_number": 2.93, "oxygen_bond_angstrom": 1.549, "share_of_its_oxygens_on_Si": 1.0, "share_of_its_oxygens_on_Hf": 0.33}, "Gd": {"effective_coordination_number": 5.68, "oxygen_bond_angstrom": 2.299, "share_of_its_oxygens_on_Si": 0.65, "share_of_its_oxygens_on_Hf": 0.61}}, "Si_O_Si_bridges": 38, "oxygens_on_one_Si": 21, "O_O_bonds": 0}, "structure_from_the_learned_potentials": {"cell_angstrom": [10.5, 10.5, 29.0], "elements": "Si Si Si O Si O Si O O O O Si Si Si Si O O Si O Si Si O O Si O Si O O Si O O Si O Si O Si Si O Si Si Si O O O O O O O O Si O O O O Si O O O O O O O O O O O O O O O O O O Hf Hf O O O O O O O O O Hf O O O O O O O O Hf O O O Hf O Hf O O Hf O Hf Hf Hf O O O Hf O O Hf Hf O O Hf O O Hf Hf O O O Hf Hf O O Hf Hf O Hf O O O O Hf Hf O O Hf O O Gd O O O O O Gd Gd Gd O O Be O Gd O O Be O Gd", "tags": "1011110001110111010111011010011010000100011100000101010010010000010101112111121121112221222121112212112211222222221122221121211112112121121212211111111111111111111", "positions_angstrom": [[2.941, 5.054, 11.303], [4.583, 10.281, 6.25], [6.402, 7.557, 11.153], [8.788, 0.099, 12.322], [4.477, 7.302, 16.08], [8.055, 3.974, 10.286], [7.96, 3.932, 8.636], [3.571, 0.845, 5.493], [2.392, 4.998, 7.755], [0.458, 2.083, 13.185], [5.834, 6.951, 9.756], [0.342, 9.08, 15.213], [2.43, 1.911, 6.01], [1.86, 2.903, 12.956], [4.425, 2.414, 10.669], [3.203, 1.246, 10.231], [4.439, 0.126, 7.853], [1.707, 3.747, 16.084], [9.932, 1.533, 7.509], [8.345, 5.284, 11.338], [8.696, 9.834, 10.937], [5.163, 8.03, 12.046], [4.771, 2.489, 9.031], [5.707, 9.977, 14.932], [7.13, 6.255, 11.883], [3.667, 1.329, 8.655], [2.993, 5.956, 9.946], [2.744, 3.464, 5.581], [8.448, 7.494, 6.807], [1.916, 3.836, 14.293], [4.561, 10.258, 13.811], [3.612, 7.319, 6.538], [2.84, 6.144, 12.539], [7.721, 10.218, 6.069], [0.664, 5.128, 5.889], [2.115, 6.365, 8.586], [6.062, 6.389, 8.276], [3.038, 1.831, 13.01], [2.249, 4.91, 6.13], [8.604, 1.15, 8.362], [9.87, 1.815, 5.905], [4.162, 3.96, 11.162], [9.942, 8.848, 10.466], [9.066, 6.334, 10.338], [9.361, 3.34, 5.568], [0.924, 1.578, 5.44], [7.606, 2.42, 8.178], [9.434, 7.773, 8.085], [8.337, 8.736, 5.767], [9.898, 7.477, 9.59], [4.711, 6.505, 7.416], [5.326, 1.667, 11.785], [7.852, 10.403, 7.682], [7.403, 8.825, 10.821], [9.651, 4.77, 6.311], [9.295, 4.494, 7.884], [0.812, 6.779, 9.397], [6.132, 10.405, 5.724], [3.072, 6.178, 5.481], [9.059, 4.497, 12.512], [4.128, 8.732, 5.951], [7.008, 7.414, 7.501], [8.808, 6.131, 5.977], [6.715, 4.896, 8.266], [2.352, 7.602, 7.547], [4.298, 7.222, 17.738], [8.712, 0.802, 5.326], [1.704, 3.485, 17.856], [2.51, 1.845, 7.637], [8.792, 0.695, 9.909], [9.337, 8.694, 15.808], [1.74, 3.954, 11.694], [8.63, 1.668, 23.601], [3.12, 6.847, 19.524], [8.519, 10.406, 19.484], [7.396, 10.066, 17.661], [8.51, 2.151, 14.619], [8.6, 3.418, 21.646], [4.481, 3.302, 17.937], [2.026, 1.422, 19.184], [0.946, 8.654, 23.674], [4.548, 8.551, 19.997], [7.225, 5.148, 19.583], [1.974, 5.073, 19.831], [4.755, 5.156, 22.131], [8.634, 8.66, 23.61], [8.598, 10.407, 21.654], [1.717, 6.79, 18.038], [5.875, 3.409, 21.834], [3.385, 1.66, 23.613], [8.603, 6.918, 21.645], [4.44, 1.685, 20.048], [0.63, 6.912, 21.845], [3.207, 3.35, 19.442], [5.58, 6.189, 15.776], [9.741, 5.212, 20.037], [3.386, 8.651, 23.601], [7.344, 6.909, 23.227], [4.576, 10.35, 18.081], [10.01, 5.164, 22.132], [6.21, 0.839, 15.671], [10.378, 0.116, 14.822], [7.339, 3.414, 23.227], [3.351, 6.889, 21.653], [8.321, 6.914, 19.542], [3.296, 10.437, 19.601], [10.01, 8.659, 22.144], [3.345, 10.413, 21.656], [3.346, 3.4, 21.647], [3.384, 5.147, 23.607], [10.011, 1.661, 22.139], [0.944, 1.662, 23.669], [0.941, 5.162, 23.665], [7.342, 10.411, 23.235], [8.366, 0.227, 15.649], [9.681, 3.597, 18.095], [0.623, 3.411, 21.848], [2.095, 10.407, 23.244], [6.195, 8.657, 23.658], [0.624, 10.409, 21.861], [8.26, 3.416, 19.558], [5.86, 8.765, 18.372], [6.189, 5.16, 23.656], [7.238, 8.748, 19.844], [8.631, 5.168, 23.598], [0.518, 5.208, 18.419], [8.779, 3.59, 16.118], [7.283, 1.619, 19.542], [9.791, 1.755, 19.951], [2.094, 6.903, 23.238], [0.513, 8.458, 18.241], [2.045, 8.798, 19.516], [4.754, 1.661, 22.137], [9.74, 8.566, 19.994], [6.192, 1.666, 23.66], [10.231, 10.335, 18.301], [7.14, 9.321, 14.528], [4.762, 8.655, 22.134], [0.304, 1.776, 18.101], [5.87, 10.41, 21.85], [9.03, 1.532, 16.987], [2.094, 3.407, 23.236], [5.876, 6.906, 21.836], [4.458, 5.237, 19.83], [5.718, 5.135, 17.873], [9.687, 6.834, 18.02], [7.022, 7.14, 17.831], [0.265, 4.668, 16.093], [3.364, 7.479, 14.953], [5.268, 8.789, 16.054], [1.7, 6.038, 14.577], [8.856, 2.285, 12.466], [5.887, 1.631, 17.84], [2.794, 4.976, 16.165], [1.088, 2.148, 15.96], [4.389, 1.137, 12.911], [8.189, 5.262, 15.417], [3.335, 8.327, 12.932], [1.323, 9.07, 16.489], [0.961, 8.182, 14.018], [0.503, 1.49, 14.653], [7.203, 3.496, 17.464], [7.619, 7.229, 15.661]]}, "structure_after_r2SCAN": {"cell_angstrom": [10.5, 10.5, 29.0], "elements": "Si Si Si O Si O Si O O O O Si Si Si Si O O Si O Si Si O O Si O Si O O Si O O Si O Si O Si Si O Si Si Si O O O O O O O O Si O O O O Si O O O O O O O O O O O O O O O O O O Hf Hf O O O O O O O O O Hf O O O O O O O O Hf O O O Hf O Hf O O Hf O Hf Hf Hf O O O Hf O O Hf Hf O O Hf O O Hf Hf O O O Hf Hf O O Hf Hf O Hf O O O O Hf Hf O O Hf O O Gd O O O O O Gd Gd Gd O O Be O Gd O O Be O Gd", "tags": "1011110001110111010111011010011010000100011100000101010010010000010101112111121121112221222121112212112211222222221122221121211112112121121212211111111111111111111", "positions_angstrom": [[3.023, 4.999, 11.127], [4.583, 10.281, 6.25], [6.409, 7.551, 11.176], [8.79, 0.065, 12.331], [4.412, 7.075, 15.503], [8.067, 4.013, 10.288], [7.96, 3.932, 8.636], [3.571, 0.845, 5.493], [2.392, 4.998, 7.755], [0.601, 1.813, 12.531], [5.935, 6.884, 9.778], [0.169, 8.745, 14.414], [2.43, 1.911, 6.01], [1.871, 2.856, 12.491], [4.451, 2.388, 10.668], [3.2, 1.205, 10.208], [4.439, 0.126, 7.853], [1.686, 3.444, 15.553], [9.932, 1.533, 7.509], [8.423, 5.37, 11.322], [8.653, 9.814, 10.93], [5.094, 7.915, 11.965], [4.771, 2.489, 9.031], [5.631, 9.717, 14.341], [7.248, 6.333, 11.98], [3.667, 1.329, 8.655], [3.114, 6.019, 9.846], [2.744, 3.464, 5.581], [8.448, 7.494, 6.807], [1.587, 3.784, 13.77], [4.323, 10.139, 13.458], [3.612, 7.319, 6.538], [2.778, 5.982, 12.381], [7.721, 10.218, 6.069], [0.664, 5.128, 5.889], [2.115, 6.365, 8.586], [6.062, 6.389, 8.276], [3.184, 1.983, 12.722], [2.249, 4.91, 6.13], [8.604, 1.15, 8.362], [9.87, 1.815, 5.905], [4.303, 3.972, 11.1], [9.918, 8.896, 10.423], [8.994, 6.384, 10.215], [9.361, 3.34, 5.568], [0.924, 1.578, 5.44], [7.606, 2.42, 8.178], [9.434, 7.773, 8.085], [8.337, 8.736, 5.767], [9.92, 7.509, 9.574], [4.711, 6.505, 7.416], [5.427, 1.561, 11.649], [7.852, 10.403, 7.682], [7.369, 8.843, 10.794], [9.651, 4.77, 6.311], [9.295, 4.494, 7.884], [0.846, 6.808, 9.452], [6.132, 10.405, 5.724], [3.072, 6.178, 5.481], [9.32, 4.596, 12.362], [4.128, 8.732, 5.951], [7.008, 7.414, 7.501], [8.808, 6.131, 5.977], [6.715, 4.896, 8.266], [2.352, 7.602, 7.547], [4.247, 6.9, 17.129], [8.712, 0.802, 5.326], [1.631, 3.108, 17.296], [2.51, 1.845, 7.637], [8.759, 0.73, 9.942], [9.079, 8.553, 14.691], [1.813, 3.839, 11.17], [8.567, 1.254, 22.95], [3.074, 6.436, 18.891], [8.438, 9.988, 18.874], [7.218, 9.752, 17.264], [8.424, 2.154, 13.854], [8.537, 3.005, 20.996], [4.404, 2.886, 17.301], [1.954, 0.958, 18.432], [0.883, 8.24, 23.024], [4.47, 8.15, 19.392], [7.137, 4.753, 18.879], [1.909, 4.677, 19.248], [4.692, 4.742, 21.48], [8.571, 8.247, 22.96], [8.534, 9.994, 21.004], [1.642, 6.367, 17.446], [5.812, 2.996, 21.184], [3.322, 1.247, 22.962], [8.54, 6.505, 20.994], [4.35, 1.275, 19.403], [0.567, 6.499, 21.194], [3.153, 2.961, 18.798], [5.399, 5.917, 15.032], [9.627, 4.773, 19.416], [3.323, 8.238, 22.95], [7.281, 6.496, 22.576], [4.46, 9.902, 17.434], [9.947, 4.751, 21.481], [6.284, 0.547, 15.026], [10.635, -0.164, 14.146], [7.276, 3.0, 22.576], [3.288, 6.476, 21.002], [8.21, 6.495, 18.904], [3.218, 10.031, 18.955], [9.947, 8.246, 21.493], [3.282, 9.999, 21.005], [3.283, 2.987, 20.996], [3.321, 4.734, 22.956], [9.948, 1.248, 21.488], [0.88, 1.249, 23.018], [0.878, 4.748, 23.014], [7.279, 9.998, 22.584], [8.354, 0.102, 14.391], [9.614, 3.116, 17.504], [0.56, 2.998, 21.198], [2.032, 9.994, 22.593], [6.132, 8.244, 23.008], [0.561, 9.996, 21.21], [8.186, 3.027, 18.94], [5.826, 8.379, 17.819], [6.126, 4.747, 23.005], [7.178, 8.271, 19.3], [8.568, 4.755, 22.947], [0.437, 4.785, 17.864], [8.73, 3.269, 15.568], [7.252, 1.253, 19.0], [9.75, 1.297, 19.281], [2.031, 6.49, 22.587], [0.416, 8.028, 17.687], [1.991, 8.397, 18.855], [4.691, 1.248, 21.486], [9.675, 8.166, 19.363], [6.129, 1.253, 23.009], [10.126, 9.892, 17.592], [6.941, 9.117, 13.629], [4.699, 8.242, 21.483], [0.206, 1.316, 17.425], [5.806, 9.997, 21.199], [9.102, 1.096, 16.015], [2.031, 2.994, 22.585], [5.813, 6.492, 21.185], [4.386, 4.831, 19.14], [5.653, 4.72, 17.087], [9.619, 6.431, 17.436], [6.959, 6.808, 17.158], [0.215, 4.357, 15.686], [3.187, 7.448, 14.564], [5.352, 8.477, 15.446], [1.516, 5.95, 14.382], [9.049, 2.381, 11.832], [5.854, 1.183, 17.274], [2.843, 4.597, 15.645], [1.246, 1.837, 15.312], [4.389, 1.05, 12.714], [8.028, 4.95, 15.021], [3.078, 8.218, 12.518], [0.917, 8.225, 15.722], [0.849, 7.94, 13.182], [0.754, 1.179, 14.006], [7.174, 3.036, 16.852], [7.421, 6.948, 14.874]]}, "run_times": ["melt and quench of 2 cells with the learned potential PET-MAD, 64 runs (163 atoms): 2,070 to 7,181 s each on 4 vCPUs (AMD EPYC, Intel Xeon).", "r²SCAN relaxation in VASP, 127 runs (163 atoms): 736 to 7,932 s each on 16 vCPUs (AMD EPYC, Intel Xeon).", "HSE06 single point in VASP, 4 runs (163 atoms): 1,262 to 3,246 s each on 16 vCPUs (AMD EPYC)."]}